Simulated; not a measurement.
{"formula": "CaBiMgO4", "space_group": "Imma", "property": "relaxed structure and formation energy", "method": {"name": "r²SCAN", "program": "dft", "known_error": "On oxides and halides in our tests, it missed measured formation enthalpies by 0.07 eV per atom and volumes by 1% on average. Its competing phases and elements may have used any of our builds. Put on one zero, their energies agreed within 0.13 meV per atom in nine of ten, but about one magnetic run in fifty ended in another state."}, "notes": ["A learned potential took the relaxation's first steps, and DFT finished it. No distortion of lower symmetry was looked for, except any that an order of spins or orbitals brings, so the crystal may be unstable against one.", "The values with spin–orbit coupling rest on a further run, with no atom moved. All the others leave it out. In our tests on four compounds of Pb, formation energies lay 0.12 eV per atom below measured enthalpies on average without the coupling, and 0.03 below with it.", "The hull is built from a list of measured and predicted phases of these elements, in the same method. Most of those were relaxed by a learned potential and then loosely by DFT, which in a few left the potential's cell as it was.", "Without spin–orbit coupling, which lowers free atoms of Tl, Pb, Bi and Po, the cohesive energy is too high.", "The states at the Fermi level are averaged over about 0.1 eV.", "A label such as O1 counts that element's sites, in the structure's order.", "The formation energy is relative to fcc Ca, rhombohedral Bi, hcp Mg and O₂ molecules.", "Our list of phases has no other structure of this formula, so none was compared."], "caution": "Some of these results are doubtful; see the notes after them.", "structure": {"cell": {"a": 6.532, "b": 6.873, "c": 8.967}, "sites": [["Ca", "4e", 0, 0.25, 0.6326], ["Bi", "4a", 0, 0, 0], ["Mg", "4c", 0.25, 0.25, 0.25], ["O", "8h", 0, 0.0385, 0.244], ["O", "8i", 0.2226, 0.25, 0.0118]], "relaxed_in": "r²SCAN", "before_relaxation": {"source": "a calculated one from the Alexandria database", "space_group": "Imma", "cell": {"a": 6.606, "b": 6.891, "c": 9.144}, "sites": [["Ca", "4e", 0, 0.25, 0.632], ["Bi", "4a", 0, 0, 0], ["Mg", "4c", 0.25, 0.25, 0.25], ["O", "8h", 0, 0.0363, 0.2428], ["O", "8i", 0.2267, 0.25, 0.0139]]}}, "values": {"formation_energy_eV_per_atom": -2.148, "energy_above_hull_meV_per_atom": 141, "cohesive_energy_eV_per_atom": 4.64, "band_gap_eV": 0.0, "states_at_fermi_level_per_eV_per_atom": 0.23, "unenhanced_sommerfeld_coefficient_mJ_per_K2_per_mol_of_atoms": 0.55, "density_g_per_cm3": 5.57, "volume_Å3_per_atom": 14.38, "magnetic_order": "none", "formation_energy_with_spin_orbit_eV_per_atom": -2.079, "band_gap_with_spin_orbit_eV": 0.0, "states_at_fermi_level_with_spin_orbit_per_eV_per_atom": 0.23, "dimensions_of_bonding": 3, "is_polar": false, "nearest_neighbours_Å": {"Mg–O": 2.14, "Bi–O": 2.2, "Ca–O": 2.23}, "neighbours": {"Ca": "4 O (2 at 2.23 and 2 at 2.27 Å) [CaO₄ tetrahedron, angles 106 to 122°]", "Bi": "6 O (2 at 2.20 and 4 at 2.25 Å) [BiO₆ octahedron, angles 80 to 100°]", "Mg": "6 O (2 at 2.14 and 4 at 2.19 Å) [MgO₆ octahedron, angles 83 to 97°]", "O1": "2 Mg at 2.19 Å, 1 Bi at 2.20 Å and 1 Ca at 2.27 Å", "O2": "1 Mg at 2.14 Å, 1 Ca at 2.23 Å and 2 Bi at 2.25 Å"}, "shortest_distances_of_other_pairs_Å": {"Bi–Mg": 3.26, "Mg–Mg": 3.27, "Bi–Bi": 3.44, "Ca–Bi": 3.72, "Ca–Mg": 3.8, "Ca–Ca": 3.89}, "lowest_mixture_of_other_formulas": [{"formula": "CaBiO3", "space_group": "R3", "share_of_atoms": 0.714, "formation_energy_eV_per_atom": -2.016, "structure_is_from": "OQMD"}, {"formula": "MgO", "space_group": "Fm-3m", "share_of_atoms": 0.286, "formation_energy_eV_per_atom": -2.973, "structure_is_from": "the Materials Project"}], "energy_above_that_mixture_meV_per_atom": 141}, "notes_on_the_results": {"notes": ["Through its 4 O, Ca shares corners with 6 Bi and 6 Mg. Through its 6 O, Bi shares edges with 2 Bi and 4 Mg, and corners with 6 Ca. Through its 6 O, Mg shares edges with 4 Bi and 2 Mg, and corners with 6 Ca.", "No moments survive from a start with parallel spins.", "It has no gap, as the valence and conduction bands overlap, by at least 0.31 eV.", "With spin–orbit coupling it has no gap, as the valence and conduction bands overlap by at least 0.30 eV. Without it there is none, as they overlap by at least 0.31 eV. The two overlaps come from different k-points, so a change in them needn't all be the coupling's.", "By the formula's charges, its Bi has a partly filled s shell, so in the real crystal those ions may split into two valences and open a gap. In our tests BaBiO₃, SrBiO₃ and BiO₂ were metals with one Bi site, but had gaps in lower forms with two."]}, "run_times": {"relaxation_and_ground_state": ["The learned potential PET-MAD, first guess at the structure, which DFT may not use (14 atoms): 11 s on 4 vCPUs (AMD EPYC).", "r²SCAN single point, 3 runs (14 atoms): from 12 s (48 k-points, spin-polarised) to 19 s (108 k-points, spin-polarised, light settings) on 4 vCPUs (Intel Xeon), summing to 44 s.", "r²SCAN single point (14 atoms, 8×8×8 k-mesh): 8 s on 16 vCPUs (AMD EPYC).", "r²SCAN relaxation (14 atoms, 192 k-points, 6 steps): 6 s on 16 vCPUs (AMD EPYC).", "r²SCAN single point with band energies, 2 runs (14 atoms, 6×6×6 k-mesh): 12 s (bands at 621 k-points) and 15 s (bands at 176 k-points) on 16 vCPUs.", "r²SCAN single point with band energies (14 atoms, 6×6×6 k-mesh, bands at 18 k-points): 21 s on 4 vCPUs (Intel Xeon).", "r²SCAN single point with density of states (14 atoms, 108 k-points, 864-point k-mesh for the density of states): 10 s on 16 vCPUs (AMD EPYC).", "r²SCAN+SOC single point with density of states (14 atoms, 108 k-points, 864-point k-mesh for the density of states): 23 s on 16 vCPUs (AMD EPYC).", "r²SCAN+SOC single point with band energies (14 atoms, 108 k-points, bands at 12 k-points): 10 s on 16 vCPUs (AMD EPYC).", "Together these used 27 vCPU-minutes."]}}